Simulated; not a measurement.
{"formula": "InP", "space_group": "F-43m", "property": "point defect", "of": {"defect": "interstitial Mn"}, "method": {"name": "r²SCAN+rVV10 supercell at one k-point, searched from several starting structures in PBEsol, corrected for its size, and set against HSE06's band edges, with the energies of the states that are stable or nearly so from a larger supercell of 128 atoms", "program": "VASP 6.6.1, with our DFT code for the band edges and the permittivity, and pydefect 0.10.1 for the correction", "known_error": "Twenty-nine levels of Ti to Cu, nearly all in tetrahedral semiconductors, were 0.2 eV from measured ones on average, but both in gaps of over 3.5 eV were 0.8 too high; formation energies were 0.5 eV off for Schottky and Frenkel pairs, nearly all in halides, and a like calculation of neutral oxygen vacancies was 0.8 eV off; those tests had no larger supercell."}, "notes": ["Charges from +5 to −3 were calculated, in a supercell of 54 atoms whose images lie 12.5 Å apart. There, at one mean-value k-point, away from Γ, VASP relaxed 52 defect structures with PBEsol, and then, with r²SCAN+rVV10, the best at each charge that the defect held. A relaxation stops, often at its first step in the second functional, once it is predicted to gain under 4 meV more in the first or 8 meV in the second, and that gain is counted. One that runs out of steps may have up to 50 meV left. The size correction (after Kumagai and Oba) uses a static permittivity of 12.5.", "Where Mn has a partly filled d or f shell, its levels are less sure, since r²SCAN misplaces such a shell.", "Only its likeliest places were calculated, so a lower one may have been missed. Only the nearest neighbours are listed, so longer bonds may be left out."], "caution": "Some of these results are doubtful; see the notes after them.", "values": {"host_band_gap_eV": 1.42, "stable_charges": [2, 1, 0], "further_charges_may_be_stable": true, "transition_levels": [{"charges": "+2/+1", "above_valence_band_eV": 1.36, "below_conduction_band_eV": 0.06}, {"charges": "+1/0", "above_valence_band_eV": null, "below_conduction_band_eV": null}], "formation_energy_with_fermi_level_at_valence_band_top_eV": {"+2": -0.18, "+1": 1.18, "0": null}, "formation_energy_with_fermi_level_in_mid_gap_eV": 1.24, "growth_for_these_energies": {"favours_the_defect": "most", "chemical_potentials_from_elements_at_0_K_eV": {"Mn": -0.53}, "in_equilibrium_with": ["elemental In", "solid Mn₂P (structure by analogy)"]}, "unpaired_electrons": {"+2": 5, "+1": 4}}, "structure": {"cell": {"a": 5.886}, "sites": [["In", "4a", 0, 0, 0], ["P", "4c", 0.25, 0.25, 0.25]], "relaxed_in": "r²SCAN+rVV10", "starting_structure": "a measured one from the Crystallography Open Database"}, "ground_state": {"method": "r²SCAN+rVV10", "program": "our DFT code", "energy_above_hull_meV_per_atom": 0, "magnetic_order": "none"}, "notes_on_the_results": {"notes": ["Aligned by the mean electrostatic potential, HSE06's valence-band top lies 0.23 eV below r²SCAN+rVV10's, and its conduction-band bottom 0.12 eV above r²SCAN+rVV10's, whose gap is 1.06 eV with the supercell's settings. Unless it is said below, a deep level stays put while those edges move, so its depth changes by that edge's shift.", "With r²SCAN+rVV10, VASP also relaxed the states that are stable or nearly so in a larger supercell, of 128 atoms whose images lie 16.6 Å apart, and corrected them likewise. That changed their energies by −0.04 eV at +2 and +0.05 eV at +1. The results include those changes, while the structures and any other state's energy are the first cell's. Counting from the valence-band top, the first cell alone gave (+2/+1) at 1.27 eV; (+1/0) not settled.", "The level (+1/0) isn't given: a further electron may well be held like the one before it, but this method can't show how deeply. It isn't known whether the defect can turn negative.", "At a charge of +2, with five unpaired electrons and 93% of the atoms' spin on one Mn, it has 4 P at 2.51 Å. At a charge of +1, with four unpaired electrons and 95% of the atoms' spin on one Mn, it has 4 P at 2.42 to 2.53 Å.", "From its element at 0 K, whatever else that would form, it costs 0.53 eV less.", "These further numbers aren't settled. By r²SCAN+rVV10's own states, at +5, +4, +3, +2, +1, 0, −1, −2 and −3, (+1/0) lies 0.39 eV inside the conduction band.", "These numbers aren't settled, and are only for information. With the Fermi level at the valence-band top, the formation energy came out at 2.59 eV or less at a charge of 0. A bound isn't a run's energy, but that of the next charge with a weakly bound carrier added.", "With the Fermi level at the valence-band top, the formation energy is 4.68 eV at a charge of +5, 2.96 eV at +4, 1.78 eV at +3, 5.32 eV at −1, 7.68 eV at −2 and 10.65 eV at −3. By these runs those charges are never stable, and in a larger cell the defect may not keep them.", "Elemental Mn is taken as antiferromagnetic, body-centred cubic δ-Mn. That came out below α-Mn, the real form at room temperature, in the collinear magnetic orders that we calculated. With the Fermi level less than 0.09 eV above the valence-band top its energy is below zero, so it would form until it had pushed the Fermi level back.", "This defect has settled charges or levels only in r²SCAN+rVV10, so no other functional confirms them.", "The remaining notes are on the crystal's structure and ground state.", "At its size, the gap in r²SCAN+rVV10 is typically 20 to 40% too narrow, by our tests, and can be under half the real one."]}, "run_times": {"this_property": ["Our DFT code, r²SCAN single point, 2 runs (2 atoms): 2 s (6×6×6 k-mesh) and 3 s (9×9×9 k-mesh) on 4 vCPUs (Intel Xeon).", "Our DFT code, r²SCAN single point with band energies, 3 runs (2 atoms): from 4 s (7×7×7 k-mesh, bands at 4 k-points) to 7 s (6×6×6 k-mesh, bands at 45 k-points) on 4 vCPUs, summing to 17 s.", "Our DFT code, HSE06 single point with band energies (2 atoms, 7×7×7 k-mesh, bands at 2 k-points): 11 s on 16 vCPUs (AMD EPYC).", "Our DFT code, r²SCAN DFPT Γ-point phonons, permittivity and Born charges with their ground state (2 atoms, 432 k-points, 2,000-point k-mesh for the density and further k-points of its own for the field's response): 14 s on 4 vCPUs (AMD EPYC).", "pydefect, finite-size charge corrections, 64 runs: 1 to 4 s each on 4 vCPUs, summing to 2.4 min.", "Its runs, timed or not, include those on the perfect crystal, and any on an element, but not those behind its hull of competing phases."]}}